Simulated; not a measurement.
{"formula": "TiCoIrGe", "space_group": "I-4m2", "property": "Mössbauer parameters", "of": {"nucleus": "193Ir"}, "method": {"name": "r²SCAN", "program": "dft", "known_error": "These runs use's own PAW data, which differ from the ground state's."}, "notes": ["Spin–orbit coupling is left out, which can move the gradients at and beside Ir. In our tests it moved some heavy elements' by next to nothing, and Bi's in Bi₂Se₃ by over half.", "The remaining notes are on the crystal's structure and ground state.", "r²SCAN puts the magnetic metals Cr, Fe and Co too low in energy beside many of their compounds, so one that has been made can seem unstable, most of all where that element is among its competing phases."], "values": {"sites": {"Ir": {"isomer_shift_mm_per_s": 0.38, "quadrupole_splitting_mm_per_s": -0.01, "Vzz_1e21_V_per_m2": -0.087, "asymmetry": 0, "Vzz_axis": "along c"}}}, "structure": {"cell": {"a": 3.873, "c": 7.09}, "sites": [["Ti", "2a", 0, 0, 0], ["Co", "2c", 0, 0.5, 0.25], ["Ir", "2d", 0, 0.5, 0.75], ["Ge", "2b", 0, 0, 0.5]], "relaxed_in": "r²SCAN", "starting_structure": "a calculated one from the Alexandria database"}, "ground_state": {"method": "r²SCAN", "program": "dft", "energy_above_hull_meV_per_atom": 89, "magnetic_order": "none"}, "notes_on_the_results": {"notes": ["The parameters are for atoms at rest. Velocities are for the γ ray of 73 keV. The splitting has the sign of eQVzz, for the ground level's tabulated quadrupole moment Q of +751 mb (Stone, IAEA, INDC(NDS)-0833, 2021).", "By Löwdin's projections in the DFT code, Ir's d orbitals hold 8.07 electrons, and dxy + dx²−y² − (dxz + dyz)/2 − dz² is −0.03, with z along the axis of Vzz. These counts move charge from anions to cations, so they compare only between sites with like neighbours, and to about 0.03 electron. A positive imbalance makes Vzz more positive, but uneven p orbitals, which aren't counted, often outweigh it.", "The isomer shift is against Ir metal, from the density at the nucleus by a straight line that is fitted to the measured shifts of 7 sites. So few sites make the known error itself unsure, and five of them are complex ions, which we calculated in salts of our own choice."]}, "run_times": {"this_property": ["r²SCAN single point with electric field gradients (4 atoms, 21,296 k-points): 1.7 min on 4 vCPUs (Intel Xeon).", "r²SCAN single point with electric field gradients on a coarser k-mesh as a check (4 atoms, 7,776 k-points): 95 s on 4 vCPUs (Intel Xeon).", "r²SCAN single point (4 atoms, 3,888 k-points): 31 s on 4 vCPUs (AMD EPYC).", "Together these used 15 vCPU-minutes."]}}